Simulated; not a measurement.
{"formula": "La2YAg2Al7", "space_group": "R-3m", "property": "plasma frequency and Fermi velocity", "method": {"name": "r²SCAN", "program": "The DFT code and BoltzTraP2 26.3.1", "known_error": "In our tests on 28 metals, its plasma frequencies missed the measured ones by 13% in the median and were mostly too high, most of all in the magnets Fe and FeSn, at 1.7 and 2.6 times the measured."}, "notes": ["BoltzTraP2 interpolated the bands from 264 irreducible k-points. The sums over the Fermi surface are at 300 K, without spin–orbit coupling. The plasma frequency is Drude's, unscreened. All electrons are taken to have one mean free path λ, which isn't calculated. Correlations that make electrons heavier are left out."], "structure": {"cell": {"a": 5.638, "c": 26.882}, "sites": [["La", "6c", 0, 0, 0.1428], ["Y", "3a", 0, 0, 0], ["Ag", "6c", 0, 0, 0.3359], ["Al", "3b", 0, 0, 0.5], ["Al", "18h", 0.1634, 0.8366, 0.253]], "relaxed_in": "r²SCAN", "starting_structure": "a calculated one from the Open Quantum Materials Database"}, "values": {"plasma_frequency_eV": 3.38, "rms_fermi_velocity_1e5_m_per_s": 5.32, "resistivity_times_mean_free_path_1e-16_ohm_m2": 24.8, "lowest_plasma_frequency_eV": 2.93, "highest_plasma_frequency_eV": 3.58, "resistivity_times_mean_free_path_along_best_axis_1e-16_ohm_m2": 21.9, "resistivity_times_mean_free_path_along_worst_axis_1e-16_ohm_m2": 34.1}, "ground_state": {"method": "r²SCAN", "program": "dft", "energy_above_hull_meV_per_atom": 50, "magnetic_order": "none"}, "notes_on_the_results": {"notes": ["The plasma frequency is 3.58 eV in the ab plane and 2.93 along c, with a root mean square of 3.38. On their own k-mesh, these sums have 0.32 states per eV and atom at the Fermi level.", "The resistivity times λ is 21.9 × 10⁻¹⁶ Ω m² in the ab plane and 34.1 along c, with a harmonic mean of 24.8."]}, "run_times": {"this_property": ["r²SCAN single point with band energies (12 atoms, 196 k-points, bands at 40 k-points): 14 s on 4 vCPUs (AMD EPYC).", "r²SCAN single point with band energies, 4 runs (12 atoms, 196 k-points): from 10 s (bands at 98 k-points) to 15 s (bands at 320 k-points) on 16 vCPUs (AMD EPYC), summing to 49 s.", "BoltzTraP2, band interpolation and Boltzmann transport, 3 runs (12 atoms, 5 bands): from 5 s (40 irreducible k-points) to 6 s (264 irreducible k-points) on 4 vCPUs (AMD EPYC), summing to 16 s.", "Together these used 15 vCPU-minutes."]}}